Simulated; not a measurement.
{"formula": "SrIrGeSi2", "space_group": "I4mm", "property": "relaxed structure and formation energy", "method": {"name": "r²SCAN", "program": "dft", "known_error": "On alloys and other crystals with few anions or none in our tests, it missed measured formation enthalpies by 0.05 eV per atom and volumes by 1.5% on average. Its competing phases and elements may have used any of our builds. Put on one zero, their energies agreed within 0.13 meV per atom in nine of ten, but about one magnetic run in fifty ended in another state."}, "notes": ["A learned potential took the relaxation's first steps, and DFT finished it. No distortion of lower symmetry was looked for, except any that an order of spins or orbitals brings, so the crystal may be unstable against one.", "The values with spin–orbit coupling rest on a further run, with no atom moved. All the others leave it out.", "The hull is built from a list of measured and predicted phases of these elements, in the same method. Most of those were relaxed by a learned potential and then loosely by DFT, which in a few left the potential's cell as it was.", "In our tests the cohesive energies of 22 transition metals missed by 0.4 eV per atom on average, and a compound carries its elements' errors in proportion.", "The states at the Fermi level are averaged over about 0.1 eV.", "The formation energy is relative to fcc Sr (ferromagnetic in r²SCAN, unlike the real metal; the moments lower that metal by about 8 meV per Sr atom), fcc Ir, diamond Ge and diamond Si.", "Our list of phases has no other structure of this formula, so none was compared."], "structure": {"cell": {"a": 4.314, "c": 10.127}, "sites": [["Sr", "2a", 0, 0, 0], ["Ir", "2a", 0, 0, 0.3449], ["Ge", "2a", 0, 0, 0.5902], ["Si", "4b", 0, 0.5, 0.2449]], "relaxed_in": "r²SCAN", "before_relaxation": {"source": "a calculated one from the Open Quantum Materials Database", "space_group": "I4mm", "cell": {"a": 4.348, "c": 10.151}, "sites": [["Sr", "2a", 0, 0, 0], ["Ir", "2a", 0, 0, 0.3462], ["Ge", "2a", 0, 0, 0.5925], ["Si", "4b", 0, 0.5, 0.2456]]}}, "values": {"formation_energy_eV_per_atom": -0.634, "energy_above_hull_meV_per_atom": 32, "cohesive_energy_eV_per_atom": 5.06, "band_gap_eV": 0.0, "states_at_fermi_level_per_eV_per_atom": 0.35, "unenhanced_sommerfeld_coefficient_mJ_per_K2_per_mol_of_atoms": 0.83, "density_g_per_cm3": 7.2, "volume_Å3_per_atom": 18.84, "magnetic_order": "none", "formation_energy_with_spin_orbit_eV_per_atom": -0.628, "band_gap_with_spin_orbit_eV": 0.0, "states_at_fermi_level_with_spin_orbit_per_eV_per_atom": 0.37, "dimensions_of_bonding": 3, "is_polar": true, "nearest_neighbours_Å": {"Ir–Si": 2.38, "Ir–Ge": 2.48, "Sr–Ge": 3.18}, "neighbours": {"Sr": "4 Ge at 3.18 Å, 8 Si (4 at 3.29 and 4 at 3.37 Å) and 5 Ir (4 at 3.43 and 1 at 3.49 Å)", "Ir": "4 Si at 2.38 Å, 1 Ge at 2.48 Å and 5 Sr (4 at 3.43 and 1 at 3.49 Å)", "Ge": "1 Ir at 2.48 Å, 4 Si at 2.67 Å and 4 Sr at 3.18 Å", "Si": "2 Ir at 2.38 Å (130° apart), 2 Ge at 2.67 Å, 4 Si at 3.05 Å and 4 Sr (2 at 3.29 and 2 at 3.37 Å)"}, "lowest_mixture_of_other_formulas": [{"formula": "SrIrSi3", "space_group": "I4mm", "share_of_atoms": 0.375, "formation_energy_eV_per_atom": -0.645, "structure_is_by_analogy": true}, {"formula": "SrGe2", "space_group": "P-3m1", "share_of_atoms": 0.3, "formation_energy_eV_per_atom": -0.572, "structure_is_from": "the Materials Project"}, {"formula": "Ir3Si5", "space_group": "P2_1/c", "share_of_atoms": 0.2, "formation_energy_eV_per_atom": -0.666, "structure_is_from": "the Materials Project"}, {"formula": "SrIr2Si2", "space_group": "I4/mmm", "share_of_atoms": 0.125, "formation_energy_eV_per_atom": -0.959, "structure_is_by_analogy": true}], "energy_above_that_mixture_meV_per_atom": 32}, "notes_on_the_results": {"notes": ["No lower state came from starting with parallel or opposed spins."]}, "run_times": {"relaxation_and_ground_state": ["The learned potential PET-MAD, first guess at the structure, which DFT may not use (5 atoms): 16 s on 4 vCPUs (Intel Xeon).", "r²SCAN single point, 10 runs: from 6 s (5 atoms, 392 k-points, light settings) to 22 s (10 atoms, 216 k-points, spin-polarised, light settings) on 4 vCPUs (AMD EPYC), summing to 1.7 min.", "r²SCAN single point (10 atoms, 256 k-points, spin-polarised, light settings): 11 s on 16 vCPUs (AMD EPYC).", "r²SCAN relaxation (5 atoms, 400 k-points, 4 steps): 10 s on 4 vCPUs (AMD EPYC).", "r²SCAN single point with band energies (5 atoms, 512 k-points, bands at 199 k-points): 18 s on 4 vCPUs (AMD EPYC).", "r²SCAN single point with density of states (5 atoms, 243 k-points, 1,944-point k-mesh for the density of states): 16 s on 4 vCPUs (AMD EPYC).", "r²SCAN+SOC single point with density of states (5 atoms, 243 k-points, 1,944-point k-mesh for the density of states): 17 s on 16 vCPUs (AMD EPYC).", "Together these used 18 vCPU-minutes."]}}